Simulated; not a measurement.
{"formula": "MoSe2", "space_group": "P6_3/mmc", "property": "a dopant's or impurity's charge states, levels and formation energy", "of": {"defect": "interstitial Mn"}, "series": ["Guests between the atoms in MoSe2 (P6_3/mmc)", "Mn between the atoms in different crystals"], "results": {"r²SCAN+rVV10": {"method": {"name": "r²SCAN+rVV10 supercell at one k-point, searched from several starting structures in PBEsol, corrected for its size, and set against HSE06's band edges, with the energies of the states that are stable or nearly so from a larger supercell of 114 atoms at four k-points", "program": "VASP 6.6.1 for the supercells and the alignment of the band edges, and our DFT code for the host's permittivities, gap in HSE06 and competing phases, with our own scripts for the search, the relaxations and the size correction", "known_error": "As it's run here, against 10 measured levels of interstitials (all in Si or Ge), this method was 0.08 eV off on average, or 7% of the gap (18% at worst), where guessing mid-gap is 27% off. Any that it didn't find in the gap (2) count as at its edge. That passed our mark. The tests of the method as it's run here weren't blind: the calculation, and our rules for which values count, were refined after results on those cases had been seen, though nothing was fitted to them. Formation energies were checked only for 8 interstitial 3d metals in Si, and were 0.43 eV (16%) from measured ones on average, and mostly too low.", "formation_energies": "They are VASP's, all lowered by 0.05 eV, which is our DFT code's difference from it on single points at a charge of +2, each with its own elements. That is because VASP's PAW files here are lighter."}, "values": {"host_band_gap_in_HSE06_eV": 1.39, "stable_charges": [2, 1, 0, -1], "further_charges_may_be_stable": true, "transition_levels": [{"charges": "+2/+1", "above_valence_band_eV": 0.89, "below_conduction_band_eV": 0.5}, {"charges": "+1/0", "above_valence_band_eV": null, "below_conduction_band_eV": null}, {"charges": "0/-1", "above_valence_band_eV": null, "below_conduction_band_eV": null}], "formation_energy_with_fermi_level_at_valence_band_top_eV": {"+2": 0.65, "+1": 1.55, "0": 2.77, "-1": 4.04, "-2": 5.82}, "formation_energy_with_fermi_level_in_mid_gap_eV": 2.05, "growth_for_these_energies": {"favours_the_defect": "most", "chemical_potentials_from_elements_at_0_K_eV": {"Mn": -0.85}, "in_equilibrium_with": ["elemental Mo", "solid MnSe from the Materials Project"]}, "unpaired_electrons": {"+2": 5, "+1": 4, "0": null, "-1": 2}, "capture_of_a_carrier": {"check_of_the_relaxation_energy": {"method": "r²SCAN+rVV10 in VASP, on its own structures, corrected for each cell's size", "in_the_first_supercell_at_one_k_point_eV": 0.03, "in_114_atoms_with_four_k_points_eV": 0.01, "note": "With those four the defect's level is a partly filled band, which can hide a real Jahn–Teller distortion, so that cell's value may itself be too low."}, "charge_before": 1, "captures": "hole", "zero_phonon_line_eV": 0.89, "relaxation_energy_eV": 0.03, "mean_phonon_energy_meV": null, "huang_rhys_factor": null, "classical_barrier_to_nonradiative_capture_eV": null, "emission_peak_if_radiative_eV": 0.86, "emission_width_at_300_K_eV": 0.1}}, "bader_charges": {"method": "Bader's partition of r²SCAN+rVV10's density in our DFT code, on VASP's structures and spins, in units of e. They are usually much smaller than formal charges.", "by_the_cell's_charge": {"+2": {"guest": 1.21, "nearest_neighbours": [{"element": "Se", "count": 6, "mean_charge": -0.65, "in_the_perfect_crystal": -0.53}]}, "+1": {"guest": 1.11, "nearest_neighbours": [{"element": "Se", "count": 6, "mean_charge": -0.66, "in_the_perfect_crystal": -0.53}]}, "0": {"guest": 1.06, "nearest_neighbours": [{"element": "Se", "count": 6, "mean_charge": -0.67, "in_the_perfect_crystal": -0.53}]}, "−1": {"guest": 0.77, "nearest_neighbours": [{"element": "Mo", "count": 1, "mean_charge": 0.95, "in_the_perfect_crystal": 1.07}, {"element": "Se", "count": 4, "mean_charge": -0.69, "in_the_perfect_crystal": -0.53}]}}}, "second_code": {"method": "Our DFT code repeated the stable states in r²SCAN+rVV10 as single points on VASP's structures and spins, with its own PAW files and its own energies of the elements. It then searched each for a lower electronic state, with the spin free and the atoms held. The structures, the band edges, any change in a larger supercell and any hydrogen-like estimate are taken from the first calculation, so those aren't checked.", "levels_above_valence_band": {"(+2/+1)": {"VASP_eV": 0.89, "dft_eV": 0.91, "difference_as_percent_of_the_gap": 1.0}}, "formation_energy_from_the_elements_in_mid_gap": {"VASP_eV": 1.24, "dft_eV": 1.19, "difference_as_percent": -4.1}, "search_by_charge": {"+2": "It found no state more than 0.05 eV lower.", "+1": "It found no state more than 0.05 eV lower.", "0": "It found no state more than 0.05 eV lower.", "−1": "It found no state more than 0.05 eV lower."}}}, "HSE06": {"method": {"name": "HSE06 supercell at one k-point, with the atoms relaxed from where r²SCAN+rVV10 left them after a search in PBEsol, and also from where the other hybrid did, and corrected for its size, with r²SCAN+rVV10's changes of energy in a larger supercell of 114 atoms at four k-points", "program": "Our DFT code, after the semilocal runs in VASP 6.6.1, with our own scripts for the search, the relaxations and the size correction", "known_error": "As it's run here, against 9 measured levels of interstitials (all in Si or Ge), this method was 0.13 eV off on average, or 12% of the gap (28% at worst), where guessing mid-gap is 26% off. Any that it didn't find in the gap (2) count as at its edge. That missed our pass mark, since it lacked over a fifth of the levels. It gave no value for 1 more. The tests of the method as it's run here weren't blind: the calculation, and our rules for which values count, were refined after results on those cases had been seen, though nothing was fitted to them."}, "values": {"host_band_gap_eV": 1.41, "stable_charges": [2, 1, 0], "further_charges_may_be_stable": true, "transition_levels": [{"charges": "+2/+1", "above_valence_band_eV": 0.86, "below_conduction_band_eV": 0.56}, {"charges": "+1/0", "above_valence_band_eV": 1.18, "below_conduction_band_eV": 0.24, "doubt": "One of its states may have a widely spread carrier, so it is less sure"}], "capture_of_a_carrier": {"charge_before": 1, "captures": "hole", "zero_phonon_line_eV": 0.86, "relaxation_energy_eV": 0.02, "mean_phonon_energy_meV": null, "huang_rhys_factor": null, "classical_barrier_to_nonradiative_capture_eV": null, "emission_peak_if_radiative_eV": 0.83, "emission_width_at_300_K_eV": 0.08}}}, "DD-RSH-CAM": {"method": {"name": "DD-RSH-CAM supercell at one k-point, with the atoms relaxed from where r²SCAN+rVV10 left them after a search in PBEsol, and also from where the other hybrid did, and corrected for its size, with r²SCAN+rVV10's changes of energy in a larger supercell of 114 atoms at four k-points", "program": "Our DFT code, after the semilocal runs in VASP 6.6.1, with our own scripts for the search, the relaxations and the size correction", "known_error": "As it's run here, against 9 measured levels of interstitials (all in Si or Ge), this method was 0.23 eV off on average, or 20% of the gap (54% at worst), and mostly too high, where guessing mid-gap is 26% off. Any that it didn't find in the gap (2) count as at its edge. That missed our pass mark, since it lacked over a fifth of the levels. It gave no value for 1 more. The tests of the method as it's run here weren't blind: the calculation, and our rules for which values count, were refined after results on those cases had been seen, though nothing was fitted to them."}, "values": {"host_band_gap_eV": 1.38, "stable_charges": null, "transition_levels": [{"charges": "+2/+1", "above_valence_band_eV": null, "below_conduction_band_eV": null}, {"charges": "+1/0", "above_valence_band_eV": null, "below_conduction_band_eV": null}, {"charges": "0/-1", "above_valence_band_eV": null, "below_conduction_band_eV": null}]}}}, "agreement": "The functionals r²SCAN+rVV10 and HSE06 agree that this defect can turn positive (a donor level), but not on whether it can also turn negative (an acceptor level): in r²SCAN+rVV10 it is stable at a charge of +2, +1, 0 and −1; in HSE06 at +2, +1 and 0. A level counts here however deep it is, and needn't dope the crystal. In HSE06 a state at a disputed charge isn't counted, so that difference may not be real. Further charges may be stable in each. The defect has no settled list of charges in DD-RSH-CAM. The one level that can be compared is (+2/+1): r²SCAN+rVV10 and HSE06 put it 64% and 61% of the way up their gaps, and differ by 3% of the gap. Levels that aren't settled in r²SCAN+rVV10 and DD-RSH-CAM are left out of this comparison, and may differ more. These results aren't independent: the hybrids start from r²SCAN+rVV10's structures and spins, or from each other's, and try no other charge, and r²SCAN+rVV10 takes HSE06's band edges. At a charge of −1 the two hybrids ended in different structures. Each tried the other's only where its notes say so, and no value of r²SCAN+rVV10's comes from either. At a charge of +1 their spins differ, with a net moment of 4 μB in r²SCAN+rVV10, 6 μB in HSE06 and 6 μB in DD-RSH-CAM. At a charge of −1 their spins differ, with a net moment of 2 μB in r²SCAN+rVV10, 2 μB in HSE06 and 4 μB in DD-RSH-CAM.", "formation_energy_from_the_elements_in_mid_gap": {"about": "The guest comes from its element at 0 K, and any atom that it replaces returns to its own, so no compound limits their chemical potentials. The Fermi level is in the middle of HSE06's gap, and each method has its own lowest charge there. The elements have r²SCAN's structures and magnetic orders in each method, but for weak moments and moves worth under 0.05 eV, and any change that r²SCAN found in a larger supercell is added in each. Unless it's noted otherwise, the r²SCAN and rev-vdW-DF2 values are VASP's, shifted by our DFT code's difference from it on single points in r²SCAN. The HSE06 value comes from the same code and supercells as its levels, with no dispersion forces. The rev-vdW-DF2 value comes from single points in VASP on r²SCAN's structures and spins, at each charge within 0.5 eV of the lowest in r²SCAN. HSE06's and rev-vdW-DF2's formation energies haven't been checked against measurements. The charge in mid-gap is +2 in r²SCAN+rVV10, +2 in HSE06, +1 in rev-vdW-DF2. HSE06's value rests on elemental Mn, and a hybrid is poorly suited to a magnetic metal.", "r²SCAN+rVV10": {"program": "VASP, shifted towards our DFT code", "charge": 2, "energy_eV": 1.19}, "HSE06": {"program": "our DFT code", "charge": 2, "energy_eV": 0.79, "by_charge_with_fermi_level_at_valence_band_top_eV": {"+2": -0.62, "+1": 0.24, "0": 1.41}}, "rev-vdW-DF2": {"program": "VASP, shifted towards our DFT code", "charge": 1, "energy_eV": 1.99}, "agreement": {"on_the_sign": "they agree", "spread_eV": 1.2, "spread_as_percent_of_the_mean_size": 91}}, "explaining_quantities": {"about": "These are for the first supercell, and the charges that came out stable, except those whose energy is only an estimate. Each functional relaxes from the last one's structure, and stops once it's predicted to gain under 8 meV more (16 in r²SCAN, after its first step), so distances may be a few hundredths of an Å off its own minimum, or still the last one's. One k-point can split bonds that should be equal, by as much as 6% for a soft centre in a narrow gap, and so a splitting of that size doesn't show a real distortion. A guest's move off its site may be false too. Orbitals are Kohn–Sham ones at the supercell's one k-point, which misses the band edges, and count from that functional's own valence-band top with no correction for the cell's charge, so they aren't transition levels. The nearest atoms needn't all be bonded.", "host_band_edges_on_r²SCAN+rVV10's_structure_with_the_mean_potentials_aligned": {"r²SCAN+rVV10": {"valence_band_top_eV": 0.0, "conduction_band_bottom_eV": 0.98}, "HSE06": {"valence_band_top_eV": -0.24, "conduction_band_bottom_eV": 1.15}}, "host_static_permittivity_in_r²SCAN_principal_values": [6.8, 16.4, 16.4], "r²SCAN+rVV10": {"moments_and_shares": "within VASP's atomic spheres", "by_charge": {"+2": {"nearest_atoms_Å": {"Se": [2.55, 2.55, 2.56, 2.57, 2.58, 2.58]}, "largest_move_of_a_host_atom_Å": 0.07, "the_cell's_moment_μB": 5, "moment_on_the_guest_μB": 4.29, "highest_filled_orbital": {"eV": -0.24, "percent_on_the_guest": 0}, "lowest_empty_orbital": {"eV": 0.95, "percent_on_the_guest": 7}}, "+1": {"nearest_atoms_Å": {"Se": [2.55, 2.55, 2.55, 2.55, 2.55, 2.56]}, "largest_move_of_a_host_atom_Å": 0.07, "the_cell's_moment_μB": 4, "moment_on_the_guest_μB": 4.08, "highest_filled_orbital": {"eV": 0.98, "percent_on_the_guest": 23}, "lowest_empty_orbital": {"eV": 1.01, "percent_on_the_guest": 6}}, "0": {"is_settled": false, "nearest_atoms_Å": {"Se": [2.55, 2.55, 2.55, 2.55, 2.55, 2.55]}, "largest_move_of_a_host_atom_Å": 0.07, "the_cell's_moment_μB": 5, "moment_on_the_guest_μB": 4.18, "highest_filled_orbital": {"eV": 1.01, "percent_on_the_guest": 19}, "lowest_empty_orbital": {"eV": 1.14, "percent_on_the_guest": 11}}, "-1": {"nearest_atoms_Å": {"Se": [2.3, 2.3, 2.3, 2.32], "Mo": [2.69]}, "largest_move_of_a_host_atom_Å": 0.17, "the_cell's_moment_μB": 2, "moment_on_the_guest_μB": 3.22, "highest_filled_orbital": {"eV": 0.88, "percent_on_the_guest": 23}, "lowest_empty_orbital": {"eV": 1.24, "percent_on_the_guest": 4}}}}, "HSE06": {"moments_and_shares": "Hirshfeld's and Voronoi's, in our DFT code", "by_charge": {"+2": {"nearest_atoms_Å": {"Se": [2.57, 2.58, 2.59, 2.59, 2.59, 2.6]}, "largest_move_of_a_host_atom_Å": 0.08, "the_cell's_moment_μB": 5, "moment_on_the_guest_μB": 4.43, "highest_filled_orbital": {"eV": -0.25, "percent_on_the_guest": 0}, "lowest_empty_orbital": {"eV": 1.38, "percent_on_the_guest": 9}}, "+1": {"nearest_atoms_Å": {"Se": [2.58, 2.58, 2.58, 2.59, 2.59, 2.59]}, "largest_move_of_a_host_atom_Å": 0.09, "the_cell's_moment_μB": 6, "moment_on_the_guest_μB": 4.52, "highest_filled_orbital": {"eV": 1.03, "percent_on_the_guest": 10}, "lowest_empty_orbital": {"eV": 1.58, "percent_on_the_guest": 5}}, "0": {"nearest_atoms_Å": {"Se": [2.56, 2.58, 2.58, 2.59, 2.61, 2.62]}, "largest_move_of_a_host_atom_Å": 0.14, "the_cell's_moment_μB": 5, "moment_on_the_guest_μB": 4.49, "highest_filled_orbital": {"eV": 0.98, "percent_on_the_guest": 9}, "lowest_empty_orbital": {"eV": 1.57, "percent_on_the_guest": 5}}}}, "DD-RSH-CAM": {"moments_and_shares": "Hirshfeld's and Voronoi's, in our DFT code", "by_charge": {"+2": {"is_settled": false, "nearest_atoms_Å": {"Se": [2.58, 2.59, 2.6, 2.6, 2.6, 2.61]}, "largest_move_of_a_host_atom_Å": 0.1, "the_cell's_moment_μB": 5, "moment_on_the_guest_μB": 4.55, "highest_filled_orbital": {"eV": -0.23, "percent_on_the_guest": 0}, "lowest_empty_orbital": {"eV": 1.36, "percent_on_the_guest": 10}}, "+1": {"is_settled": false, "nearest_atoms_Å": {"Se": [2.6, 2.6, 2.61, 2.61, 2.61, 2.61]}, "largest_move_of_a_host_atom_Å": 0.11, "the_cell's_moment_μB": 6, "moment_on_the_guest_μB": 4.65, "highest_filled_orbital": {"eV": 0.95, "percent_on_the_guest": 10}, "lowest_empty_orbital": {"eV": 1.57, "percent_on_the_guest": 5}}, "0": {"is_settled": false, "nearest_atoms_Å": {"Se": [2.6, 2.61, 2.62, 2.62, 2.65, 2.65]}, "largest_move_of_a_host_atom_Å": 0.16, "the_cell's_moment_μB": 5, "moment_on_the_guest_μB": 4.66, "highest_filled_orbital": {"eV": 0.89, "percent_on_the_guest": 10}, "lowest_empty_orbital": {"eV": 1.54, "percent_on_the_guest": 4}}, "-1": {"is_settled": false, "nearest_atoms_Å": {"Se": [2.59, 2.6, 2.61, 2.61, 2.61, 2.62]}, "largest_move_of_a_host_atom_Å": 0.15, "the_cell's_moment_μB": 4, "moment_on_the_guest_μB": 4.62, "highest_filled_orbital": {"eV": 0.99, "percent_on_the_guest": 10}, "lowest_empty_orbital": {"eV": 1.53, "percent_on_the_guest": 4}}}}}, "structure": {"host": {"relaxed_in": "r²SCAN+rVV10", "relaxed_by": "our DFT code", "cell": {"a": 3.305, "c": 13.093}, "sites": [["Mo", "2c", "1/3", "2/3", 0.25], ["Se", "4f", "1/3", "2/3", 0.6234]], "starting_structure": "a calculated one from the Materials Project"}, "defect_in_r²SCAN+rVV10": {"supercell_vectors_Å": [[9.916, 0.0, 0.0], [4.958, 8.588, 0.0], [0.0, 0.0, 13.093]], "the_16_nearest_atoms_from_the_guest_by_charge_Å": {"+2": [["Se", -1.65, 0.96, -1.68], ["Se", -1.65, -0.97, 1.69], ["Se", 0.03, 1.94, 1.68], ["Se", 0.03, -1.95, -1.67], ["Se", 1.7, 0.95, -1.68], ["Se", 1.7, -0.97, 1.68], ["Mo", -1.64, -0.98, -3.32], ["Mo", -1.63, 0.96, 3.33], ["Mo", 0.02, 1.91, -3.32], ["Mo", 0.03, -1.92, 3.33], ["Mo", 1.69, -0.98, -3.32], ["Mo", 1.69, 0.96, 3.32], ["Se", -3.28, 1.91, 1.66], ["Se", -3.28, -1.92, -1.65], ["Se", 0.03, 3.81, -1.65], ["Se", 0.03, -3.82, 1.66]], "+1": [["Se", 0.02, -1.93, 1.67], ["Se", -1.66, -0.96, -1.68], ["Se", 1.66, 0.97, 1.68], ["Se", -0.02, 1.93, -1.67], ["Se", -1.67, 0.99, 1.67], ["Se", 1.67, -0.98, -1.67], ["Mo", -1.66, -0.96, 3.31], ["Mo", 1.67, 0.96, -3.31], ["Mo", 1.68, -0.98, 3.32], ["Mo", -1.67, 0.98, -3.33], ["Mo", -0.01, 1.95, 3.32], ["Mo", 0.01, -1.94, -3.33], ["Se", -3.31, -1.9, 1.64], ["Se", 3.31, 1.91, -1.64], ["Se", 3.32, -1.91, 1.64], ["Se", -3.32, 1.91, -1.64]], "0, not settled": [["Se", 0.01, -1.93, 1.66], ["Se", -0.01, 1.93, -1.66], ["Se", -1.66, 0.98, 1.67], ["Se", 1.66, -0.98, -1.67], ["Se", 1.66, 0.97, 1.68], ["Se", -1.66, -0.97, -1.68], ["Mo", -1.66, -0.96, 3.32], ["Mo", 1.66, 0.96, -3.32], ["Mo", 1.67, -0.97, 3.32], ["Mo", -1.67, 0.97, -3.32], ["Mo", -0.01, 1.95, 3.33], ["Mo", 0.01, -1.95, -3.33], ["Se", -3.31, -1.91, 1.65], ["Se", 3.31, 1.91, -1.65], ["Se", 3.31, -1.91, 1.65], ["Se", -3.31, 1.91, -1.65]], "-1": [["Se", -1.79, -1.03, 1.01], ["Se", 0.03, 2.07, 1.01], ["Se", 1.81, -1.01, 1.01], ["Se", 0.01, 0.0, -2.32], ["Mo", 0.02, 0.0, 2.69], ["Se", -3.3, 1.92, 1.07], ["Se", 0.02, -3.82, 1.07], ["Se", -3.29, 0.0, -2.24], ["Se", -1.64, -2.85, -2.24], ["Se", -1.63, 2.87, -2.24], ["Se", 3.33, 1.92, 1.08], ["Se", 1.67, -2.86, -2.24], ["Se", 3.32, 0.0, -2.24], ["Se", 1.67, 2.87, -2.24], ["Mo", -1.67, 2.87, 2.75], ["Mo", -3.32, 0.03, 2.76]]}}}, "notes": {"on all the methods": ["Charges from +3 to −3 were calculated, in a supercell of 54 atoms whose images lie 9.9 Å apart. There, at one mean-value k-point, away from Γ, VASP relaxed 169 defect structures with PBEsol, and then, with r²SCAN+rVV10, the best at each charge that the defect held. A relaxation stops, often at its first step in the second functional, once it is predicted to gain under 4 meV more in the first or 8 meV in the second (16 after its first step), and that gain is counted. One that runs out of steps may have up to 50 meV left. The size correction (after Kumagai and Oba) uses a static permittivity of 6.8 to 16.4 by axis. That correction takes the crystal as uniform, and served for the search's comparisons of sites, structures and spins in PBEsol and r²SCAN+rVV10, and for relaxation energies. For the formation energies and levels it was then replaced, in each functional and supercell, by a like correction for a Gaussian charge in a stack of dielectric slabs, one for each layer, with 0.6 Å of vacuum between them and the same overall permittivities. That includes a dipole across the nearest gap between layers, whose size was matched to the far atoms' potentials. None of the tests against measurements used the slabs. Of the structures in PBEsol, 112 began from random places, at charges of +2, +1, 0, −1 and −2, and six of these came to no usable end. An earlier best structure at each such charge was also relaxed further in PBEsol, towards a tolerance of 0.2 meV. Where PBEsol left other forms near the best there, the lowest few were relaxed in r²SCAN+rVV10 too. Last, eight in PBEsol began from the best structure of a nearby charge. That stage, with its finds carried to nearby charges, lowered the first supercell's own state by 0.61 eV at +2.", "Only its likeliest places and some random ones were calculated, so a lower one may have been missed.", "A guest that takes a host atom's site, and leaves that atom between the others, can count as this defect too, but the search often misses such forms. The values aren't compared with those of the two as separate defects, which may cost less.", "Only the nearest neighbours are listed, so longer bonds may be left out.", "Every value leaves out spin–orbit coupling, which in r²SCAN+rVV10 hardly changes the host's gap.", "The host was relaxed with its symmetry kept. On a coarser k-mesh that both codes took, VASP's gap with the supercell's PAW files differs from our DFT code's in HSE06 by −0.001 eV (−0.1%), and in DD-RSH-CAM by +0.014 eV (+1.0%).", "DD-RSH-CAM's share of exact exchange comes from the electronic permittivity in r²SCAN, and wasn't made self-consistent. Fitted to the screening in the random-phase approximation on r²SCAN's bands, its inverse range is 1.35 Å⁻¹.", "The search can still miss a lower structure. In 91 settled defects of a random sample, twelve further random starting structures at each charge that they held lowered the least energy at some Fermi level by over 0.1 eV in 11, in r²SCAN's first supercell. The median of those falls was 0.4 eV (17% of the gap), and the largest 1.9 eV. Counting unstable charges too, 27 of 424 states fell by over 0.1 eV. This record's search had one more round than was tested there, and how often that still misses a structure wasn't measured.", "To scale any error here, 0.1 eV is 7.2% of this crystal's gap in HSE06. The tests and other runs of ours that the methods' notes cite mostly used earlier builds of the programs."], "on r²SCAN+rVV10": ["Aligned by the mean electrostatic potential, HSE06's valence-band top lies 0.24 eV below r²SCAN+rVV10's, and its conduction-band bottom 0.18 eV above r²SCAN+rVV10's, whose gap is 0.98 eV with the supercell's settings. Unless it is said below, a deep level stays put while those edges move, so its depth changes by that edge's shift.", "With r²SCAN+rVV10, VASP also relaxed the states that are stable or nearly so in a larger supercell, of 114 atoms whose images lie 14.4 Å apart, and corrected them likewise. That changed their energies by +0.01 eV at +2, −0.05 eV at +1, −0.11 eV at 0, −0.09 eV at −1 and −0.19 eV at −2. In that cell they and the perfect crystal were last relaxed with four k-points in place of one, which by itself changed their energies by up to 0.02 eV, except that a state with a trapped or a widely spread carrier kept one, and takes that change from a state without it. The results include those changes, while the structures and the relaxation that follows a capture are the first cell's. Any other charge takes the change of the nearest one that was repeated. Counting from the valence-band top, the first cell alone gave (+2/+1) at 0.96 eV; (+1/−1) at 1.27 eV. Not all of that is settled.", "At a charge of 0 the electron has a wide orbital made of the band's own states, so that electron's energy is counted from the conduction-band bottom, and moves with it from r²SCAN to HSE06. It isn't clear whether one of its orbitals shifts with a band edge from r²SCAN to HSE06, which leaves its donor level and its acceptor level unsettled.", "At a charge of +2, with five unpaired electrons and 89% of the atoms' spin on one Mn, it has 6 Se at 2.55 to 2.58 Å. At a charge of +1, with four unpaired electrons and 83% of the atoms' spin on one Mn, it has 6 Se at 2.55 Å. At a charge of 0, with five unpaired electrons and 80% of the atoms' spin on one Mn, it has 6 Se at 2.55 Å. At a charge of −1, with two unpaired electrons and 70% of the atoms' spin on one Mn, it has 4 Se at 2.30 Å and 1 Mo at 2.69 Å.", "From its element at 0 K, whatever else that would form, it costs 0.85 eV less.", "At a charge of +1 the defect can capture a hole from the valence-band top, which frees 0.89 eV. The atoms then move, by 1.1 amu^½ Å in mass-weighted distance, and give 0.03 eV to phonons, so the emission peaks at 0.86 eV. They relax too little within the cell for the phonons' energy to be told from noise, but by a classical estimate the band is 0.10 eV wide at half its height at 300 K. As it came, that energy is 27 meV, for a Huang–Rhys factor of 1.3, which is only for information. The two states' parabolas cross 5.4 eV up, which is the classical barrier to capture without light. Any error in HSE06's gap passes into these energies. This isn't the light of a transition within Mn's own d or f shells, which wasn't calculated. With so little relaxation the barrier can't be told from noise either. In our tests of an earlier version of this method in GaN, emission peaks were 0.15 to 0.9 eV too low, or 4 to 26% of its gap.", "Each layer's mean position in its plane was held, since in a supercell one defect can make whole layers slide, as it couldn't in a large crystal. Where Mn has a partly filled d or f shell, its levels are less sure, since r²SCAN misplaces such a shell. The spin isn't settled, since in the first supercell, with three unpaired electrons the charge of 0 lies only about 0.12 eV higher than with five.", "These numbers aren't settled, and are only for information. Counted from the valence-band top, the runs put the level (+1/0) at 1.23 eV and the level (0/−1) at 1.27 eV.", "With the Fermi level at the valence-band top, the formation energy is 8.18 eV at a charge of −3. By these runs that charge is never stable, and in a larger cell the defect may not keep it.", "No formation energy is given at a charge of +3, where the spin that lay lowest in PBEsol had some of its charge in a band, so that the one that was kept may be an excited state.", "At a charge of −2, where it isn't stable, the last carriers may be the band's own, which only so small a cell holds near the defect. The charge 0 is stable by only 0.02 eV, which is within this method's error, so it may not be stable at all.", "The chemical potentials rest on energies at 0 K in r²SCAN+rVV10, by our DFT code, of the elements, the host and any competing phases, each relaxed within its symmetry and searched for lower magnetic states in small cells. Those phases were picked from lists of known and predicted crystals by earlier calculations and learned potentials' estimates, so one may have been missed. Unmeasured cells that seem to be only the host with a little of the guest weren't counted."], "on HSE06": ["Our DFT code then relaxed the perfect cell and eleven of the defect's structures in HSE06, on the same lattice but without dispersion forces. The perfect cell's atoms moved by up to 0.02 Å, which gained 0.16 eV, and the defect's structures were given the same moves beforehand. The valence-band top and the gap of 1.41 eV are HSE06's by our DFT code for the crystal's own cell, whose atoms were relaxed likewise, but on a k-mesh and with its symmetry kept. That widened the gap by 0.02 eV.", "A carrier is widely spread in the hybrid. Such an electron's level is less sure, and for interstitial 3d metals in Si has come out too shallow.", "At each structure's end our DFT code searched for a lower electronic state, with the net spin free. The atoms were held in that search, so it can miss a state that is lower only once they have moved. At a charge of +3 it found a state 2.90 eV lower, with a net moment of 4.0 μB, which isn't counted, since a carrier is in a band or a wide orbital there, which gains too much by exchange with itself in so small a cell. At a charge of +1 the state that counts is that search's, with six unpaired electrons, and lies 0.18 eV below the state with four unpaired electrons from which the search began, which is part of its gain on relaxing. At a charge of −3 the state that counts is that search's, with opposed moments and no net spin, and lies 2.30 eV below the state with no net spin from which the search began, which is part of its gain on relaxing.", "At a charge of −2 the defect was also relaxed from the structure and spin that it has in DD-RSH-CAM, which gave the state that counts, whose gain on relaxing is from there.", "With r²SCAN+rVV10, VASP also relaxed the states that are stable or nearly so in a larger supercell, of 114 atoms whose images lie 14.4 Å apart, and corrected them likewise. That changed their energies by +0.01 eV at +2, −0.05 eV at +1, −0.11 eV at 0, −0.09 eV at −1 and −0.19 eV at −2. In that cell they and the perfect crystal were last relaxed with four k-points in place of one, which by itself changed their energies by up to 0.02 eV, except that a state with a trapped or a widely spread carrier kept one, and takes that change from a state without it. HSE06 wasn't run in that cell, and its energies at those charges are given the same changes. Any other charge takes the change of the nearest one that was repeated.", "As the Fermi level rises through the gap, the defect's charge goes from +2 to +1, then 0. (+2/+1) lies 0.86 eV above the valence-band top and 0.56 eV below the conduction-band bottom. (+1/0) lies 1.18 eV above the valence-band top and 0.24 eV below the conduction-band bottom. No negative state was found to be stable in the gap (though the crossing (0/−2) lies only 0.06 eV inside the conduction band).", "Counting from the valence-band top, the study from r²SCAN+rVV10's energies, in HSE06's gap of 1.39 eV on r²SCAN's structure, has (+2/+1) at 0.89 eV; (+1/0) at 1.23 eV; (0/−1) at 1.27 eV. Not all of that study's levels are settled.", "At a charge of +2, with five unpaired electrons and 88% of the atoms' spin on one Mn, it has 6 Se at 2.59 Å. At a charge of +1, with six unpaired electrons and 72% of the atoms' spin on one Mn, it has 6 Se at 2.59 Å. At a charge of 0, with five unpaired electrons and 59% of the atoms' spin on one Mn, it has 6 Se at 2.56 to 2.62 Å.", "At a charge of −3 it can rearrange, but the best such structure that was found misses being stable by 0.42 eV where it comes nearest: it has 4 Se at 2.38 to 2.42 Å and 1 Mo at 2.79 Å.", "The defect's own relaxation in HSE06 gained 0.02 eV at +3, 0.01 eV at +2, 0.21 eV at +1, 0.11 eV at 0, 0.23 eV at −1, 0.03 eV at −2 and 2.32 eV at −3. At a charge of 0 a carrier has a wide orbital, which in so small a cell gains up to 0.12 eV too much by exchange with itself, so it may be bound that much less.", "At a charge of +1 the defect can capture a hole from the valence-band top, which frees 0.86 eV. The atoms then move, by 1.0 amu^½ Å in mass-weighted distance, and give 0.02 eV to phonons, so the emission peaks at 0.83 eV. They relax too little within the cell for the phonons' energy to be told from noise, but by a classical estimate the band is 0.08 eV wide at half its height at 300 K. As it came, that energy is 33 meV, for a Huang–Rhys factor of 0.6, which is only for information. The two states' parabolas cross 8.1 eV up, which is the classical barrier to capture without light. Any error in HSE06's gap passes into these energies. This isn't the light of a transition within Mn's own d or f shells, which wasn't calculated. With so little relaxation the barrier can't be told from noise either. This hybrid's light, as it's calculated here, wasn't checked against measurement. This capture's relaxation rests on one k-point in the first supercell, and has no usable check on more. ", "Each layer's mean position in its plane was held, since in a supercell one defect can make whole layers slide, as it couldn't in a large crystal. Where Mn has a partly filled d or f shell, its levels are less sure, since its starting structures and spins come from semilocal functionals, and a hybrid too can misplace such a shell.", "These further numbers aren't settled. Another state at a charge of −1 isn't counted, since a carrier has a wide orbital, which in so small a cell gains too much by exchange with itself. If it is counted, then by HSE06's own states, at +3, +2, +1, 0, −1, −2 and −3, (0/−1) lies 0.00 eV below the conduction-band bottom. The energy of so spread an electron depends on the cell. At its one k-point, the perfect crystal's lowest empty level lies 0.29 eV above the conduction-band bottom, and the electron gains up to 0.12 eV by exchange with itself."], "on DD-RSH-CAM": ["Our DFT code then relaxed the perfect cell and eleven of the defect's structures in DD-RSH-CAM, on the same lattice but without dispersion forces. The perfect cell's atoms moved by up to 0.02 Å, which gained 0.14 eV, and the defect's structures were given the same moves beforehand. The valence-band top and the gap of 1.38 eV are DD-RSH-CAM's by our DFT code for the crystal's own cell, whose atoms were relaxed likewise, but on a k-mesh and with its symmetry kept. That widened the gap by 0.02 eV. DD-RSH-CAM's share of exact exchange falls from 100% at short range to 8% at long range, which is the inverse of the crystal's electronic permittivity, and is half way between at 0.4 Å. Where a band edge is made of d levels whose shell isn't full, DD-RSH-CAM's gap can be far too wide: by 1 to 3 eV in the monoxides from MnO to NiO (Liu et al., 2020, J. Phys.: Condens. Matter 32, 015502). In our tests it is 0.7 eV too wide in TiO₂, whose shell is empty, and in LiCoO₂, whose cobalt has no moment, it is 6.5 eV where HSE06 gives 4.2.", "A carrier is widely spread in the hybrid. Such an electron's level is less sure, and for interstitial 3d metals in Si has come out too shallow.", "At each structure's end our DFT code searched for a lower electronic state, with the net spin free. The atoms were held in that search, so it can miss a state that is lower only once they have moved. At a charge of +3 it found a state 4.38 eV lower, with a net moment of 4.0 μB, which isn't counted, since a carrier is in a band or a wide orbital there, which gains too much by exchange with itself in so small a cell. At a charge of +1 the state that counts is that search's, with six unpaired electrons, and lies 0.18 eV below the state with four unpaired electrons from which the search began, which is part of its gain on relaxing. At a charge of −3 the state that counts is that search's, with opposed moments and no net spin, and lies 4.45 eV below the state with no net spin from which the search began, which is part of its gain on relaxing.", "At a charge of −2 the defect was also relaxed from the structure and spin that it has in HSE06, which gave no clearly lower state that it holds tightly.", "With r²SCAN+rVV10, VASP also relaxed the states that are stable or nearly so in a larger supercell, of 114 atoms whose images lie 14.4 Å apart, and corrected them likewise. That changed their energies by +0.01 eV at +2, −0.05 eV at +1, −0.11 eV at 0, −0.09 eV at −1 and −0.19 eV at −2. In that cell they and the perfect crystal were last relaxed with four k-points in place of one, which by itself changed their energies by up to 0.02 eV, except that a state with a trapped or a widely spread carrier kept one, and takes that change from a state without it. DD-RSH-CAM wasn't run in that cell, and its energies at those charges are given the same changes. Any other charge takes the change of the nearest one that was repeated.", "As the Fermi level rises through the gap, the defect's charge seems to go from +2 to +1, then 0, then −1. (+2/+1) isn't settled, and came out 0.80 eV above the valence-band top and 0.59 eV below the conduction-band bottom. (+1/0) isn't settled, and came out 1.17 eV above the valence-band top and 0.21 eV below the conduction-band bottom. (0/−1) isn't settled, and came out 1.33 eV above the valence-band top and 0.05 eV below the conduction-band bottom.", "Counting from the valence-band top, the study from r²SCAN+rVV10's energies, in HSE06's gap of 1.4 eV, has (+2/+1) at 0.89 eV; (+1/0) at 1.23 eV; (0/−1) at 1.27 eV. That puts (+2/+1) 0.50 eV, (+1/0) 0.17 eV and (0/−1) 0.12 eV below HSE06's conduction-band bottom. Not all of that study's levels are settled.", "At a charge of +2, with five unpaired electrons and 90% of the atoms' spin on one Mn, it has 6 Se at 2.60 Å. At a charge of +1, with six unpaired electrons and 73% of the atoms' spin on one Mn, it has 6 Se at 2.61 Å. At a charge of 0, with five unpaired electrons and 58% of the atoms' spin on one Mn, it has 6 Se at 2.60 to 2.65 Å. At a charge of −1, with four unpaired electrons and 48% of the atoms' spin on one Mn, it has 6 Se at 2.59 to 2.62 Å.", "At a charge of −3 it can rearrange, but the best such structure that was found misses being stable by 0.62 eV where it comes nearest: it has 4 Se at 2.40 to 2.47 Å and 1 Mo at 2.88 Å.", "The defect's own relaxation in DD-RSH-CAM gained 0.14 eV at +3, 0.03 eV at +2, 0.26 eV at +1, 0.12 eV at 0, 0.21 eV at −1, 0.58 eV at −2 and 4.51 eV at −3. At a charge of 0 a carrier has a wide orbital, which in so small a cell gains up to 0.14 eV too much by exchange with itself, so it may be bound that much less.", "The following capture's numbers are only for information, and aren't settled, since its level isn't. At a charge of +1 the defect can capture a hole from the valence-band top, which frees 0.80 eV. The atoms then move, by 1.1 amu^½ Å in mass-weighted distance, and give 0.02 eV to phonons, so the emission peaks at 0.78 eV. They relax too little within the cell for the phonons' energy to be told from noise, but by a classical estimate the band is 0.07 eV wide at half its height at 300 K. As it came, that energy is 33 meV, for a Huang–Rhys factor of 0.5, which is only for information. The two states' parabolas cross 9.6 eV up, which is the classical barrier to capture without light. Any error in DD-RSH-CAM's gap passes into these energies.", "Each layer's mean position in its plane was held, since in a supercell one defect can make whole layers slide, as it couldn't in a large crystal. Where Mn has a partly filled d or f shell, its levels are less sure, since its starting structures and spins come from semilocal functionals, and a hybrid too can misplace such a shell. "]}, "run_times": ["HSE06 single point, with a search for lower states, in our DFT code, 2 runs (54 to 55 atoms): 895 to 1,200 s each on 8 vCPUs (Intel Xeon).", "HSE06 relaxation, with a search for lower states, in our DFT code, 13 runs (54 to 55 atoms): 310 to 9,876 s each on 8 vCPUs (AMD EPYC, Intel Xeon).", "HSE06 band edges of the host in our DFT code, 2 runs (6 atoms): 7 to 11 s each on 16 vCPUs (Intel Xeon).", "HSE06 relaxation of the host's own cell in our DFT code (6 atoms): 10 s on 8 vCPUs (AMD EPYC).", "DD-RSH-CAM single point, with a search for lower states, in our DFT code, 2 runs (54 to 55 atoms): 502 to 635 s each on 8 vCPUs (AMD EPYC, Intel Xeon).", "DD-RSH-CAM relaxation, with a search for lower states, in our DFT code, 14 runs (54 to 55 atoms): 480 to 18,280 s each on 8 vCPUs (AMD EPYC, Intel Xeon).", "DD-RSH-CAM band edges of the host in our DFT code, 2 runs (6 atoms): 12 to 14 s each on 16 vCPUs (Intel Xeon).", "DD-RSH-CAM relaxation of the host's own cell in our DFT code (6 atoms): 13 s on 8 vCPUs (AMD EPYC).", "HSE06 single point of a reference in our DFT code (29 atoms): 716 s on 8 vCPUs (AMD EPYC).", "r²SCAN+rVV10 single point, with a search for lower states, in our DFT code, 5 runs (54 to 55 atoms): 160 to 249 s each on 8 vCPUs (Intel Xeon).", "r²SCAN+rVV10 single point of a reference in our DFT code (29 atoms): 79 s on 8 vCPUs (AMD EPYC)."]}